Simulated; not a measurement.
{"formula": "Sc3MnIr4", "space_group": "P4/mmm", "property": "Mössbauer parameters", "of": {"nucleus": "193Ir"}, "method": {"name": "r²SCAN", "program": "dft", "known_error": "These runs use the DFT code's usual PAW data, as the ground state did."}, "notes": ["The hyperfine field rests on the calculated magnetic order, leaves out its orbital and dipolar parts, which can be as large, and isn't given as a value. It has hardly been tested at this nucleus, and may be several times off.", "Spin–orbit coupling is left out, which can move the gradients at and beside Ir. In our tests it moved some heavy elements' by next to nothing, and Bi's in Bi₂Se₃ by over half.", "The gradients are those of the magnetic state, whose order, uneven filling of the orbitals or slight distortion can give a site a gradient or an asymmetry that the structure's symmetry forbids.", "The remaining notes are on the crystal's structure and ground state.", "r²SCAN can give a metal moments that are too large, or that the real one lacks, and can choose the wrong order."], "caution": "Some of these results are doubtful; see the notes after them.", "structure": {"cell": {"a": 3.184, "c": 12.593}, "sites": [["Sc", "1a", 0, 0, 0], ["Sc", "2g", 0, 0, 0.2579], ["Mn", "1b", 0, 0, 0.5], ["Ir", "2h", 0.5, 0.5, 0.128], ["Ir", "2h", 0.5, 0.5, 0.3844]], "relaxed_in": "r²SCAN", "starting_structure": "a calculated one from the Alexandria database"}, "values": {"sites": {"Ir1": {"isomer_shift_mm_per_s": 1.14, "quadrupole_splitting_mm_per_s": 0.18, "contact_hyperfine_field_T": null}, "Ir2": {"isomer_shift_mm_per_s": 0.45, "quadrupole_splitting_mm_per_s": -0.82, "Vzz_1e21_V_per_m2": -5.28, "asymmetry": 0.12, "Vzz_axis": "towards a neighbouring Ir", "contact_hyperfine_field_T": null}}, "mean_isomer_shift_mm_per_s": 0.79}, "ground_state": {"method": "r²SCAN", "program": "dft", "energy_above_hull_meV_per_atom": 36, "magnetic_order": "antiferromagnetic", "kind_of_order_is_decided_in_this_method": false}, "notes_on_the_results": {"notes": ["The parameters are for atoms at rest. Velocities are for the γ ray of 73 keV. The splitting has the sign of eQVzz, for the ground level's tabulated quadrupole moment Q of +751 mb (Stone, IAEA, INDC(NDS)-0833, 2021). A site's number counts its element's sites in the structure's order.", "At Ir1, a coarser mesh of k-points changes the quadrupole splitting by 0.06 mm/s.", "So its gradient, in 10²¹ V/m², isn't given as a value: Vzz = +1.20 along c and η = 0.14.", "At Ir1 the calculation gives a contact hyperfine field of size 2.2 T.", "At Ir2, a coarser mesh of k-points changes the quadrupole splitting by 0.05 mm/s.", "At Ir2 the calculation gives a contact hyperfine field of size 22.5 T.", "By Löwdin's projections in the DFT code, Ir1's d orbitals hold 8.12 electrons, and dxy + dx²−y² − (dxz + dyz)/2 − dz² is 0.00, with z along the axis of Vzz; Ir2's d orbitals hold 8.17 electrons, and dxy + dx²−y² − (dxz + dyz)/2 − dz² is −0.02, with z along the axis of Vzz. These counts move charge from anions to cations, so they compare only between sites with like neighbours, and to about 0.03 electron. A positive imbalance makes Vzz more positive, but uneven p orbitals, which aren't counted, often outweigh it.", "The isomer shift is against Ir metal, from the density at the nucleus by a straight line that is fitted to the measured shifts of 7 sites. So few sites make the known error itself unsure, and five of them are complex ions, which we calculated in salts of our own choice.", "The remaining notes are on the crystal's structure and ground state.", "The magnetic order is undecided, since the lowest states are too close to rank with confidence.", "A non-collinear magnetic order, of which none was calculated, is likely to be lower."]}, "run_times": {"this_property": ["r²SCAN single point with electric field gradients (32 atoms, 192 k-points, spin-polarised): 1.9 min on 16 vCPUs (Intel Xeon).", "r²SCAN single point with electric field gradients on a coarser k-mesh as a check, 3 runs (32 atoms, 120 k-points, spin-polarised): 60 to 91 s each on 16 vCPUs (Intel Xeon), summing to 3.6 min.", "r²SCAN search for the lowest filling of the orbitals with electric field gradients on a coarser k-mesh as a check (32 atoms, 120 k-points, spin-polarised): 2.5 min on 16 vCPUs (Intel Xeon).", "r²SCAN single point (32 atoms, 200 k-points, spin-polarised): 96 s on 16 vCPUs (AMD EPYC).", "Together these used 2.6 vCPU-hours."]}}